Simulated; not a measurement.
{"formula": "SrTiO3", "space_group": "I4/mcm", "property": "point defect", "of": {"defect": "Cl on O's site", "site": ["O", "4a", 0, 0, 0.25]}, "method": {"name": "r²SCAN supercell at one k-point, searched from several starting structures in PBEsol, relaxed in VASP, given its energies by single points in our DFT code, corrected for its size, and set against HSE06's band edges", "program": "VASP 6.6.1 for the supercells' structures, with our DFT code for their energies, our DFT code for the band edges and the permittivity, and pydefect 0.10.1 for the correction", "known_error": "Twenty donors' levels were 0.15 eV from measured ones on average, but the seven deeper than 0.1 eV were 0.4 off and the worst 1.4; formation energies were 0.5 eV off for Schottky and Frenkel pairs, nearly all in halides, and a like calculation of neutral oxygen vacancies was 0.8 eV off. All those tests but the oxygen vacancies' had VASP's energies for the supercells, and not our DFT code's. The cells weren't relaxed again in our DFT code, which would usually change the energies only slightly."}, "notes": ["Only the nearest neighbours are listed, so longer bonds may be left out. In such a compound of Ti, HSE06's gap may be too wide as well as too narrow, and the levels' depths err with it. The edges' error also passes into the formation energies of charged states, and of those with a shallow or localised carrier.", "The remaining notes are on the crystal's structure and ground state.", "The gap in r²SCAN is typically 20 to 30% too narrow, by our tests."], "caution": "Some of these results are doubtful; see the notes after them.", "values": {"host_band_gap_eV": 3.39, "stable_charges": [1, 0], "further_charges_may_be_stable": true, "transition_levels": [{"charges": "+1/0", "above_valence_band_eV": 3.38, "below_conduction_band_eV": 0.0, "kind": "shallow donor"}], "formation_energy_with_fermi_level_at_valence_band_top_eV": {"+1": -0.89, "0": 2.49}, "formation_energy_with_fermi_level_in_mid_gap_eV": 0.8, "growth_for_these_energies": {"favours_the_defect": "most", "chemical_potentials_from_elements_at_0_K_eV": {"Cl": -3.1, "O": -4.65}, "in_equilibrium_with": ["solid SrCl₂ from the Materials Project", "solid TiO from the Materials Project"]}}, "structure": {"cell": {"a": 5.518, "c": 7.827}, "sites": [["Sr", "4b", 0, 0.5, 0.25], ["Ti", "4c", 0, 0, 0], ["O", "4a", 0, 0, 0.25], ["O", "8h", 0.2333, 0.7333, 0]], "relaxed_in": "r²SCAN", "starting_structure": "a calculated one from the Materials Project"}, "ground_state": {"method": "r²SCAN", "program": "our DFT code", "energy_above_hull_meV_per_atom": 0, "magnetic_order": "none"}, "notes_on_the_results": {"notes": ["By its imaginary polar vibration the perfect crystal would distort at 0 K, and these numbers are for the undistorted form.", "Charges from +1 to −1 were calculated, in a supercell of 60 atoms whose images lie 9.6 Å apart. There, at one mean-value k-point, away from Γ, VASP relaxed seven defect structures with PBEsol, and then, with r²SCAN, the best at each charge that the defect held. A relaxation stops, often at its first step in the second functional, once it is predicted to gain under 4 meV more in the first or 8 meV in the second, and that gain is counted. One that runs out of steps may have up to 50 meV left. The size correction (after Kumagai and Oba) uses a static permittivity taken as over 200. In our DFT code's perturbation theory with r²SCAN a polar vibration is imaginary, at 88i cm⁻¹, so the crystal has no static permittivity of its own, and that vibration is taken as real and very soft. Of two sites it is on the one that is lowest at a charge of +1, by 0.03 eV in PBEsol. Its other charges were started only there, and on another site its levels may differ.", "Aligned by the mean electrostatic potential, HSE06's valence-band top lies 0.70 eV below r²SCAN's, and its conduction-band bottom 0.40 eV above r²SCAN's, whose gap is 2.29 eV with the supercell's settings. Unless it is said below, a deep level stays put while those edges move, so its depth changes by that edge's shift.", "The formation energies and levels are from single points in our DFT code with r²SCAN, at the same k-point, on the structures that VASP relaxed: the perfect cell's and the defect's at a charge of +1. The elements' energies are our DFT code's too, as the chemical potentials are. The structures, the spins, the orbitals that decide which states count and the band masses are VASP's. So are r²SCAN's own gap and band edges above.", "The level (+1/0) is shallow: no deeper state of its electron was found by a search that began in PBEsol, and a hydrogen-like model with a calculated band mass of 0.84 free-electron masses binds it by under 0.01 eV.", "At a charge of +1, it has 2 Ti at 2.32 Å, 4 Sr at 2.77 to 3.03 Å and 1 O at 2.80 Å, where O had 2 Ti at 1.96 Å, 4 Sr at 2.76 Å and 1 O at 2.77 Å, and lies 0.3 Å off the site.", "At a charge of −1 the extra electrons spread widely from each of the search's usual starting structures that settled in PBEsol, whose conduction band lies too low. So two distorted starting structures were relaxed again at a k-point where that band lies 0.09 eV higher. None gave a settled structure with those electrons localised in the gap. A DX centre isn't ruled out.", "Cl₂ and O₂ are taken as no richer than at 1000 K and 1 bar, and all else is at 0 K. With the Fermi level less than 0.89 eV above the valence-band top its energy is below zero, so it would form until it had pushed the Fermi level back."]}, "run_times": {"this_property": ["Our DFT code, r²SCAN single point, 4 runs: from 5 s (10 atoms, 75 k-points) to 52 s (60 atoms, 1 k-point, charged cell) on 4 vCPUs, summing to 73 s.", "Our DFT code, HSE06 single point with band energies (10 atoms, 75 k-points, bands at 3 k-points): 20 s on 16 vCPUs (AMD EPYC).", "Our DFT code, r²SCAN single point with band energies (10 atoms, 6×6×6 k-mesh, bands at 4 k-points): 7 s on 4 vCPUs (AMD EPYC).", "Our DFT code, r²SCAN DFPT Γ-point phonons, permittivity and Born charges with their ground state (10 atoms, 5×5×5 k-mesh, further k-points of its own for the field's response): 16 s on 16 vCPUs (AMD EPYC).", "pydefect, finite-size charge corrections, 7 runs: 2 s each on 4 vCPUs (AMD EPYC), summing to 14 s.", "Its runs, timed or not, include those on the perfect crystal, and any on an element, but not those behind its hull of competing phases."]}}